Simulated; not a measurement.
{"formula": "HS2IO8", "space_group": "P2_1/c", "property": "Bader charges", "method": {"name": "r²SCAN+rVV10, with Bader's analysis of the density", "program": "our DFT code", "known_error": "In our tests on over 100 crystals, our DFT code's and VASP's mean charges of an element differed by 0.01 e in the median, and by about 0.3 e at most, in perchlorates, where our DFT code's match a calculation with all the electrons."}, "notes": ["Sites are numbered by element in the order of the structure's list, and are given only where an element's atoms differ by 0.05 e or more.", "A Bader charge is not an oxidation state: in a salt it's usually smaller, and in an alloy it also counts how the atoms share the space.", "Our own script averages the atoms' charges, and gives any maximum of the density on a bond between two like atoms of a non-metal or metalloid to those atoms.", "The values leave out spin–orbit coupling.", "The remaining notes are on the crystal's structure and ground state.", "The gap in r²SCAN+rVV10 is typically 20 to 30% too narrow, by our tests."], "values": {"mean_charges_e": {"H": 0.68, "S": 3.99, "I": 1.77, "O": -1.3}, "charges_of_unlike_sites_e": {"O1": -1.37, "O2": -1.32, "O3": -1.18, "O4": -1.37, "O5": -1.31, "O6": -1.18, "O7": -1.38, "O8": -1.34}, "mean_basin_volumes_Å3": {"H": 1.3, "S": 3.7, "I": 23.8, "O": 15.7}}, "structure": {"cell": {"a": 11.645, "b": 6.234, "c": 9.347, "beta": 106.28}, "sites": [["H", "4e", 0.0908, 0.1802, 0.3169], ["S", "4e", 0.1124, 0.5114, 0.3731], ["S", "4e", 0.3888, 0.0993, 0.3186], ["I", "4e", 0.3344, 0.5848, 0.2559], ["O", "4e", 0.0152, 0.0428, 0.1805], ["O", "4e", 0.1404, 0.229, 0.9007], ["O", "4e", 0.1572, 0.5682, 0.2324], ["O", "4e", 0.1804, 0.6244, 0.5003], ["O", "4e", 0.2982, 0.5624, 0.8266], ["O", "4e", 0.3164, 0.229, 0.703], ["O", "4e", 0.4465, 0.2057, 0.4552], ["O", "4e", 0.469, -0.0044, 0.2398]], "relaxed_in": "r²SCAN+rVV10", "starting_structure": "a calculated one from the Materials Project"}, "ground_state": {"method": "r²SCAN+rVV10", "program": "our DFT code", "energy_above_hull_meV_per_atom": 0, "magnetic_order": "none"}, "notes_on_the_results": {"notes": ["The basins leave out 3% of the cell, where the density is under 0.001 electrons per bohr³."]}, "run_times": {"this_property": ["Our DFT code, r²SCAN+rVV10 single point with Bader charges (48 atoms, 60 k-points): 41 s on 16 vCPUs (AMD EPYC)."]}}